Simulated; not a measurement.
{"material": "amorphous Ge₃₈Te₆₂", "nominal_atomic_percent": {"Ge": 38.0, "Te": 62.0}, "how_its_cells_were_made": "A learned potential (a NEP) cooled 6 melts of about 100 atoms (starting temperature 1200 K) at 0.7 to 2.1 K/ps, under 0.3 GPa, and another, PET-MAD, annealed them. VASP, in r²SCAN+rVV10 without spin, then relaxed each glass's atoms and volume at 0 K. The melts were cooled under a load, which was chosen to bring six trial glasses near their measured densities. So fast a quench leaves more disorder than a real glass has, and the composition may really crystallise or unmix.", "cell": "Number 1 of 4. One cell's values scatter about the glass's.", "atoms_in_the_cell": {"Ge": 38, "Te": 62}, "structure": {"method": "A learned potential's quench, last relaxed in r²SCAN+rVV10 by our DFT code.", "cubic_cell_side_angstrom": 14.879, "positions_angstrom": {"Ge": [[6.35, 1.36, 6.77], [9.43, 14.39, 13.35], [4.94, 5.4, 7.6], [8.81, 7.7, 0.71], [1.4, 2.18, 6.61], [8.62, 11.66, 4.56], [10.95, 2.63, 13.11], [7.47, 8.66, 12.47], [13.45, 4.33, 11.15], [8.69, 5.79, 7.73], [5.37, 14.08, 13.58], [11.79, 5.47, 4.61], [8.04, 8.0, 8.97], [2.67, 2.86, 10.57], [14.79, 12.74, 3.74], [10.76, 12.55, 2.08], [7.38, 8.27, 5.3], [1.59, 11.05, 6.3], [13.7, 7.46, 1.32], [12.21, 7.14, 8.57], [12.14, 2.76, 6.87], [3.22, 14.41, 5.28], [1.28, 9.16, 14.1], [10.56, 0.47, 9.26], [5.3, 11.33, 10.25], [1.64, 14.04, 14.44], [1.72, 10.5, 1.38], [5.99, 0.1, 2.48], [9.4, 5.04, 5.4], [9.33, 5.58, 12.3], [0.59, 5.58, 7.75], [5.8, 5.94, 14.01], [1.28, 7.61, 4.09], [14.35, 13.98, 7.4], [2.68, 6.4, 0.91], [0.17, 1.8, 13.08], [12.76, 14.59, 0.17], [5.19, 2.62, 4.79]], "Te": [[0.63, 1.31, 0.73], [7.16, 2.68, 2.95], [5.07, 3.1, 11.82], [14.7, 12.22, 14.64], [8.27, 5.07, 14.84], [9.08, 2.43, 4.96], [2.87, 11.89, 4.18], [8.94, 2.77, 11.53], [2.87, 7.2, 13.32], [4.88, 1.72, 14.19], [5.1, 11.84, 7.68], [3.41, 8.35, 2.52], [6.44, 10.29, 3.97], [6.25, 8.69, 14.78], [2.45, 12.58, 8.21], [10.32, 1.36, 0.44], [13.26, 7.05, 6.11], [1.2, 4.24, 4.91], [12.04, 4.96, 13.46], [11.05, 12.4, 14.35], [3.57, 9.43, 10.69], [7.49, 12.88, 14.38], [3.65, 1.49, 7.77], [10.93, 12.89, 10.35], [13.68, 12.88, 10.21], [6.05, 14.08, 5.07], [5.73, 7.98, 7.48], [14.05, 10.09, 10.33], [0.42, 0.38, 4.87], [3.8, 12.94, 0.5], [3.52, 1.36, 3.16], [4.82, 13.76, 11.04], [0.35, 5.38, 1.55], [7.72, 6.23, 3.73], [12.76, 1.04, 12.04], [8.79, 11.77, 7.22], [1.71, 10.93, 12.17], [10.72, 5.1, 9.29], [14.44, 2.91, 8.42], [11.51, 9.59, 9.07], [12.56, 14.24, 2.94], [11.87, 0.03, 6.84], [9.68, 8.82, 6.35], [11.39, 6.65, 2.26], [7.74, 10.69, 10.84], [3.05, 5.45, 9.42], [0.95, 4.21, 12.5], [13.61, 8.41, 13.77], [4.13, 5.1, 5.09], [14.49, 9.49, 2.85], [1.8, 0.12, 11.94], [6.75, 6.56, 11.05], [13.86, 11.63, 6.11], [4.53, 4.65, 1.21], [1.99, 8.52, 6.55], [8.18, 14.37, 8.39], [14.32, 6.75, 10.12], [10.66, 10.36, 3.52], [8.78, 13.86, 3.17], [13.25, 3.23, 4.38], [6.91, 3.91, 8.42], [9.96, 8.48, 13.16]]}}, "density": {"method": "The volume that VASP's r²SCAN+rVV10 gave after the learned potential's quench.", "known_error": "It was about 4% under the measured density in 32 chalcogenide glasses and films.", "g_per_cm3": 5.38}, "thermal_conductivity": {"method": "Calculated by the harmonic theory of Allen and Feldman, in r²SCAN+rVV10 without spin, by our plane-wave PAW DFT code. That relaxed the cell's atoms again at its volume, to 0.003 eV/Å, and found its force constants by perturbation theory, at 300 eV and Γ. They were interpolated to 4×4×4 wavevectors. The long-ranged forces of the Born charges are left out in this cell, where the filled and empty levels at that k-point, which may be a defect's, lie within 0.5 eV, and the levels there are smeared by 0.05 eV. A mode's diffusivity sums its couplings to the others by the heat flux, and we gave that sum's delta function a Gaussian's standard deviation of 0.29 meV, which is four spacings of the lower half of the modes. The modes have Bose–Einstein statistics, and the structure is frozen at every temperature. Anharmonicity, the long free paths of sound waves, any electrons' heat and a film's interfaces are left out.", "known_error": "It usually reads low, and it failed its check on changes. For about 35 chalcogenide glasses and films at room temperature, it gave a median of about 0.75 of the measured value, and 0.6 to 1.15 for eight in ten. Most bulk selenides read about 0.7, as did Ge₂Sb₂Te₅, the best-measured film, while one laboratory's films and two Te-rich glasses mostly read high. It followed the changes among bulk Ge–Ga–Se glasses, but among like tellurides it did worse than assuming none. Other temperatures are unchecked, and many such glasses soften or crystallise below 600 K.", "at_300_k_w_per_m_k": 0.142, "along_x_y_and_z_at_300_k_w_per_m_k": [0.171, 0.141, 0.114], "by_temperature_w_per_m_k": {"100 K": 0.134, "150 K": 0.139, "200 K": 0.141, "250 K": 0.142, "300 K": 0.142, "400 K": 0.143, "500 K": 0.143, "600 K": 0.143}}, "notes_on_the_results": {"remarks": ["3 of the 6 melts showed Bragg peaks at first, and ended amorphous only when cooled again, faster.", "2 of the 6 melts ended with crystallites or stacked layers, and are left out."]}, "run_times": ["r²SCAN+rVV10 relaxation, perturbation theory and Allen–Feldman sums in our DFT code (100 atoms): 2,370 s on 16 vCPUs (AMD EPYC)."]}